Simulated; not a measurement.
{"formula": "Ge4As2Te7", "space_group": "R-3m", "property": "relaxed structure and formation energy", "method": {"name": "r²SCAN+rVV10", "program": "dft", "known_error": "On layered crystals in our tests, it missed measured formation enthalpies by 0.08 eV per atom and volumes by 1.9% on average. Its competing phases and elements may have used one too. Put on one zero, their energies agreed within 0.13 meV per atom in nine of ten, but about one magnetic run in fifty ended in another state."}, "notes": ["The hull is built from a list of measured and predicted phases of these elements, in the same method. Most of those were relaxed by a learned potential and then loosely by DFT, which in a few left the potential's cell as it was.", "A label such as Ge1 counts that element's sites, in the structure's order.", "The formation energy is relative to diamond Ge, grey As and trigonal Te.", "Our list of phases has no other structure of this formula, so none was compared.", "With spin–orbit coupling a gap in r²SCAN+rVV10 is usually too narrow, so it needn't be nearer the real one than the gap without."], "caution": "Some of these results are doubtful; see the notes after them.", "structure": {"cell": {"a": 4.141, "c": 71.052}, "sites": [["Ge", "6c", 0, 0, 0.0737], ["Ge", "6c", 0, 0, 0.3088], ["As", "6c", 0, 0, 0.4569], ["Te", "3a", 0, 0, 0], ["Te", "6c", 0, 0, 0.145], ["Te", "6c", 0, 0, 0.2358], ["Te", "6c", 0, 0, 0.3822]], "relaxed_in": "r²SCAN+rVV10", "before_relaxation": {"source": "a calculated one from the Materials Project", "space_group": "R-3m", "cell": {"a": 4.192, "c": 71.594}, "sites": [["Ge", "6c", 0, 0, 0.0746], ["Ge", "6c", 0, 0, 0.3086], ["As", "6c", 0, 0, 0.4579], ["Te", "3a", 0, 0, 0], ["Te", "6c", 0, 0, 0.1453], ["Te", "6c", 0, 0, 0.2354], ["Te", "6c", 0, 0, 0.3821]]}}, "values": {"formation_energy_eV_per_atom": -0.007, "energy_above_hull_meV_per_atom": 38, "cohesive_energy_eV_per_atom": 3.08, "band_gap_eV": 0.14, "gap_is_direct": false, "least_direct_gap_eV": 0.21, "density_g_per_cm3": 6.3, "volume_Å3_per_atom": 27.05, "magnetic_order": "none", "formation_energy_with_spin_orbit_eV_per_atom": -0.002, "band_gap_with_spin_orbit_eV": 0.0, "states_at_fermi_level_with_spin_orbit_per_eV_per_atom": 0.006, "dimensions_of_bonding": 2, "is_polar": false, "nearest_neighbours_Å": {"As–Te": 2.84, "Ge–Te": 2.93}, "neighbours": {"Ge1 and Ge2": "6 Te at 2.93 to 2.97 Å [GeTe₆ octahedron]", "As": "6 Te (3 at 2.84 and 3 at 3.02 Å)", "Te1 and Te4": "6 Ge at 2.95 to 2.97 Å", "Te2": "3 As at 2.84 Å", "Te3": "3 Ge at 2.93 Å and 3 As at 3.02 Å"}, "lowest_mixture_of_other_formulas": [{"formula": "GeTe", "space_group": "R-3m", "share_of_atoms": 0.462, "formation_energy_eV_per_atom": -0.069, "structure_is_from": "Alexandria"}, {"formula": "Te", "share_of_atoms": 0.308}, {"formula": "GeAs2", "space_group": "Pbam", "share_of_atoms": 0.231, "formation_energy_eV_per_atom": -0.059, "structure_is_from": "the Materials Project"}], "energy_above_that_mixture_meV_per_atom": 38}, "measured": ["Measured: density 6.3 g/cm³ (trigonal, X-ray density)."], "notes_on_the_results": {"notes": ["DFT reaches this structure both by itself and after a learned potential has taken the relaxation's first steps. No distortion of lower symmetry was looked for, except any that an order of spins or orbitals brings, so the crystal may be unstable against one.", "The values with spin–orbit coupling rest on a further run, with no atom moved. All the others leave it out. The states at the Fermi level that it has with the coupling are averaged over about 0.1 eV, and the mesh of k-points doesn't resolve so few.", "With a gap as narrow as this crystal's, r²SCAN+rVV10 can put the wrong valley lowest, as it does in Ge.", "Through their 3 As, Te2 and Te3 each share edges with 3 Te, and corners with 9 Te (Te–As–Te 87 to 175°). That count leaves out Ge.", "The strongest bonds, judged by their lengths, form layers, and the shortest contact between those is Te–Te at 3.90 Å.", "The relaxed crystal is itself among the listed phases, one from the Materials Project, and the Materials Project or the COD lists a sample in its space group.", "No moments survive from a start with parallel spins.", "The band gap is indirect, from Γ to a point near k = (0.07, 0.07, 0). At their nearest, the two edges' k-points lie 0.22 Å⁻¹ apart. The least direct gap lies at Γ. Here k is in the reciprocal axes of the conventional cell.", "With spin–orbit coupling any gap is at most 0.01 eV.", "In r²SCAN+rVV10, a gap as narrow as this crystal's is often half the real one, or less."]}, "run_times": {"relaxation_and_ground_state": ["r²SCAN+rVV10 single point, 5 runs (13 atoms, 49 k-points): from 6 s to 18 s (light settings) on 4 vCPUs, summing to 67 s.", "r²SCAN+rVV10 relaxation, 3 runs (13 atoms): from 66 s (169 k-points, 6 steps) to 79 s (49 k-points, 7 steps) on 4 vCPUs, summing to 3.6 min.", "r²SCAN+rVV10 single point with band energies, 4 runs (13 atoms, 64 k-points): from 9 s (bands at 4 k-points) to 28 s (bands at 50 k-points) on 4 vCPUs, summing to 60 s.", "r²SCAN+rVV10+SOC single point with band energies (13 atoms, 49 k-points, bands at 9 k-points): 60 s on 4 vCPUs (Intel Xeon Platinum 8488C).", "r²SCAN+rVV10+SOC single point with density of states (13 atoms, 49 k-points, 392-point k-mesh for the density of states): 9 s on one H100 GPU.", "Together these used 27 vCPU-minutes and 9 s of an H100."]}}